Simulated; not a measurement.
{"formula": "La2Fe2B2C", "space_group": "C2/m", "property": "altermagnetism and spin splitting", "method": {"name": "r²SCAN", "program": "dft", "known_error": "Its classing of a given order agreed with a second analysis for all 137 antiferromagnets in our tests, so it is as sure as the calculated order and structure."}, "notes": ["The remaining notes are on the crystal's structure and ground state.", "r²SCAN puts the magnetic metals Cr, Fe and Co too low in energy beside many of their compounds, so one that has been made can seem unstable, most of all where that element is among its competing phases.", "r²SCAN can give a metal moments that are too large, or that the real one lacks, and can choose the wrong order."], "structure": {"cell": {"a": 10.43, "b": 3.676, "c": 6.809, "beta": 124.35}, "sites": [["La", "4i", 0.4401, 0, 0.6849], ["Fe", "4i", 0.1971, 0, 0.0802], ["B", "4i", 0.2131, 0, 0.7987], ["C", "2a", 0, 0, 0]], "relaxed_in": "r²SCAN", "starting_structure": "a calculated one from the Alexandria database"}, "values": {"is_altermagnet": false, "largest_spin_moment_within_a_sphere_μB": 1.06}, "ground_state": {"method": "r²SCAN", "program": "dft", "energy_above_hull_meV_per_atom": 106, "magnetic_order": "antiferromagnetic"}, "notes_on_the_results": {"notes": ["In the calculated order, spins are parallel out to 2.67 Å, and opposed in all of the Fe–Fe pairs at 3.61 Å and in none at 3.68 Å. The real crystal's pattern can be another.", "It isn't an altermagnet, since a translation takes one spin's atoms to the other's, which makes the two spins' bands the same at every k-point. None of the orders that were searched is one."]}}